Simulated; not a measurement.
{"what": "Modifying a surface, as before an etch: added F, on bare RuAl(110)", "coverage": "24 F atoms in the cell, which is 23.9 per nm², or 3 for each (1×1) cell of the unreconstructed face", "series": "The coverage changes, through 1, 4, 8, 12, 16 and 24 in the cell.", "method": "Plane-wave PAW DFT in our DFT code, with a smooth cutoff centred on 570 eV, a Γ-centred 3×3 mesh, a dipole correction, and Gaussian smearing of 0.2 eV, extrapolated to zero. Slabs and gases were relaxed in r²SCAN+rVV10. RPBE and rev-vdW-DF2 are single points on the r²SCAN+rVV10 structures and lattice, and of those only rev-vdW-DF2 has dispersion. The cell keeps the untreated lattice, so a modified layer can be strained. Energies have no zero-point, thermal or spin–orbit terms, and none is a barrier. Each slab's energy had a search for lower electronic states, spin-polarised ones included. Each gas is the lowest of a few shapes, in each functional's own lowest spin, which needn't be the measured ground state.", "starting_surface": "Al₃₂Ru₃₂, over 100.2 Å². The slab was cut from the bulk crystal, with 4 atomic layers. The lowest 2 are held at the bulk's places. In r²SCAN+rVV10 this slab is slightly lower with weak magnetic moments, which may be an artefact of the functional.", "search": "Basin hopping with short anneals, on the learned potentials PET-MAD-XS and PET-MAD-S (1.6), which have no spin, tried 17,226 structures, with the added atoms on the surface, in its bonds and beneath it. From the lowest, 200 more were tried on another learned potential. The lowest structures at a neighbouring coverage (after a further search) and with other added elements were also tried here, first on a learned potential. The surface's own atoms could move, but none was added or lost. A structure didn't count if a molecule had come off, if two like added atoms had bonded, if one lay among the held atoms, or if it stood over 6 Å above the starting top. DFT calculated 20 of them and relaxed 8, with PET-MAD-S choosing the optimiser's steps. The lowest in this cell needn't be the real surface's form, nor one that it can reach.", "known_errors": "This kind's check against measurements passed for structures, and missed for energies and levels. In r²SCAN+rVV10, 25 bond lengths of adatoms on metals, Si and Ge were off by a mean 1.3% (0.03 Å), and the commonest site was right in all 30 layers, though for I on Ni(100) the lowest structure was a rebuilt one, and not the measured overlayer. It overbound H, O, Cl and I on metals by a mean 12% of the bond to the free atom (0.41 eV in 14 cases, against a mark of 8%), and by 28% in the four with a halogen. On those 14, rev-vdW-DF2 erred by 12% and RPBE by 5%. They take the lowest calculated coverage, which can be below the measured one. In r²SCAN+rVV10, eight changes of a work function, ionisation energy or electron affinity were off by a mean 38% (0.51 eV, against a mark of 25%), and 11 of 12 measured signs were right. The largest error was 87% (2.6 eV), for O on diamond, where the search found a rebuilt layer that the real surface needn't have. Against nine measured enthalpies of reactions among main-group gases, the bare electronic energies were off by a mean 2% (0.16 eV) in r²SCAN+rVV10, 8% in RPBE, 5% in rev-vdW-DF2 and 2% in HSE06. Against four of tungsten's fluorides, which also lack spin–orbit coupling, r²SCAN+rVV10 overbound by a mean 7% (0.9 eV). Removal energies haven't been checked against measurements, and aren't etch rates. They can jump by several eV between coverages, with how well the hole heals. Of about 1,600 whose remaining atoms another calculation also reached, a fifth were over 10% lower with the rest in its lowest known form. RPBE's removal energies can be far below the others'. In one test each on Si, TiN and HfO₂, relaxing the slabs in RPBE at its own volume raised them by 1, 5 and 19% (up to 0.65 eV), which closed under a fifth of that difference. A second search, twice as hard and from another seed, ended over 0.05 eV a cell above or below the first in 3 of 78 plain overlayers, and in 33 of 76 rebuilt layers. Those 33 differed by a median 3% of the mean reaction energy (0.04 eV), and four by over 10%. On the same structures and one k-point, VASP differed from our DFT code by a mean 0.7% in both 173 reaction energies (0.01 eV) and 100 removal energies (0.03 eV). Lower structures can still have been missed. A rebuilt layer's shift of levels depends on the structure that its search ended in, which all the methods share. In 76 such layers a second search moved it by a mean 22% (0.24 eV) in r²SCAN+rVV10, and by up to 2 eV, with a change of sign. It moved 78 plain overlayers' shifts by a mean 4%, and seven of those by 0.05 to 0.5 eV.", "doubts": ["Some of these results are doubtful; see the notes after them."], "lowest_structure_in_r²SCAN+rVV10": "Back bonds broken in the cell: 50. Added atoms that lie beneath a neighbour: 10. Atoms other than H, N, O, S and halogens that lie over 1.2 Å from the starting places that they best match: 6 Al (up to 4.6 Å; 6 lifted by over 1.5 Å, and at most 3.7) and 4 Ru (up to 2.4 Å). With so many moved, another matching of the atoms could give far fewer broken and new bonds. New bonds among the surface's own atoms: 20 Ru–Ru.", "reaction_energies_eV (negative is downhill)": [{"reaction": "1/2 F₂(g) → F(surface)", "mean_from_the_starting_surface": {"r²SCAN+rVV10": -4.25, "RPBE": -3.66, "rev-vdW-DF2": -3.99}, "methods_on_its_sign": "they agree", "mean_from_16_to_24_in_the_cell": {"r²SCAN+rVV10": -4.2, "RPBE": -3.52, "rev-vdW-DF2": -3.92}}, {"reaction": "F(g) → F(surface)", "mean_from_the_starting_surface": {"r²SCAN+rVV10": -5.11, "RPBE": -4.64, "rev-vdW-DF2": -5.17}, "methods_on_its_sign": "they agree"}, {"reaction": "HF(g) → F(surface) + 1/2 H₂(g)", "mean_from_the_starting_surface": {"r²SCAN+rVV10": -1.44, "RPBE": -0.96, "rev-vdW-DF2": -1.28}, "methods_on_its_sign": "they agree"}], "taking_off_an_atom": {"about": "The energy to take one atom of the surface into the gas, alone or with ligands from within 5 Å. PET-MAD-S ranked up to 12 unlike atoms that have enough within that reach, mostly with only their own and the nearest others, and DFT relaxed what the easiest of those left behind. That had no further search, so each value is an upper bound on its reaction's energy in this cell. A lone atom was taken from a modified site. Bonds and moves are net changes, since a like atom can drop into the hole. Only these products were tried.", "from_this_surface": [{"leaves_as": "Ru(g)", "its_unpaired_electrons_in_r²SCAN+rVV10": 4, "energy_eV": {"r²SCAN+rVV10": 6.32, "RPBE": 5.57, "rev-vdW-DF2": 6.83}, "methods_on_the_sign": "they agree", "bonds_cut": {"Ru–Ru": 4, "Al–Ru": 2, "Ru–F": 1}, "net_bonds_gained_by_the_rest": {"Al–F": 1}, "atoms_tried": 7, "largest_move_of_the_rest_Å": 0.39, "doubts": ["Some of these results are doubtful; see the notes after them."], "notes_on_the_results": {"doubts": ["It's magnetic in r²SCAN+rVV10 (7.6 μB over all atoms) but hardly or not at all in RPBE, so that may be r²SCAN's known excess of magnetism."]}}, {"leaves_as": "RuF₅(g)", "its_unpaired_electrons_in_r²SCAN+rVV10": 3, "energy_eV": {"r²SCAN+rVV10": 12.35, "RPBE": 9.29, "rev-vdW-DF2": 11.61}, "methods_on_the_sign": "they agree", "bonds_cut": {"Ru–Ru": 5, "Ru–F": 3, "Al–F": 7}, "net_bonds_gained_by_the_rest": {"Al–Ru": 9, "Al–Al": 1, "Al–F": -1}, "its_ligands": "It had 1 of its 5 ligands, but by the net change it left 1 of those behind, and took 5 from other atoms.", "atoms_tried": 8, "largest_move_of_the_rest_Å": 3.8, "doubts": ["Some of these results are doubtful; see the notes after them."], "notes_on_the_results": {"doubts": ["It's magnetic in r²SCAN+rVV10 (8.4 μB over all atoms) but hardly or not at all in RPBE, so that may be r²SCAN's known excess of magnetism."]}}, {"leaves_as": "AlF₃(g)", "its_unpaired_electrons_in_r²SCAN+rVV10": 0, "energy_eV": {"r²SCAN+rVV10": 3.53, "RPBE": 1.67, "rev-vdW-DF2": 2.87}, "methods_on_the_sign": "they agree", "bonds_cut": {"Al–F": 3, "Ru–F": 1}, "its_ligands": "It had 3 of its 3 ligands already.", "atoms_tried": 7, "largest_move_of_the_rest_Å": 1.21, "doubts": ["Some of these results are doubtful; see the notes after them."], "notes_on_the_results": {"doubts": ["It's magnetic in r²SCAN+rVV10 (8.9 μB over all atoms) but hardly or not at all in rev-vdW-DF2, so that may be r²SCAN's known excess of magnetism."]}}], "from_the_starting_surface": [{"leaves_as": "Ru(g)", "its_unpaired_electrons_in_r²SCAN+rVV10": 4, "energy_eV": {"r²SCAN+rVV10": 7.37, "RPBE": 6.73, "rev-vdW-DF2": 7.73}, "methods_on_the_sign": "they agree", "bonds_cut": {"Al–Ru": 6}, "atoms_tried": 1, "largest_move_of_the_rest_Å": 0.07, "doubts": ["Some of these results are doubtful; see the notes after them."], "notes_on_the_results": {"doubts": ["It's magnetic in r²SCAN+rVV10 (4.3 μB over all atoms) but hardly or not at all in RPBE, so that may be r²SCAN's known excess of magnetism."]}}]}, "the_modified_layer": {"about": "All in r²SCAN+rVV10, as means over each group. For the surface's own atoms, two numbers are the values before and after the modification. Bonds are judged by distance. A back bond joins two of the starting surface's atoms, other than H and terminal groups, and counts as broken once it's 25% longer or another atom has gone into it. ICOHP (more negative for a stronger covalent bond, and not a bond energy) and the bond order ICOBI come from our DFT code's own, still provisional projection, and compare only between bonds of the same elements. Bader's charges are left out where their basins are in doubt. Löwdin's depend on the projection, and show only trends.", "added_atoms": [{"atoms": "8 F, bonded to 2 Al", "height_over_those_Å": 0.35, "Bader_charge_e": -0.89, "Löwdin_charge_e": -0.47, "F–Al": {"length_Å": 1.8, "range_Å": [1.73, 1.87], "ICOHP_eV": -5.21, "ICOBI": 0.38}}, {"atoms": "6 F, bonded to 1 Al and 1 Ru, with at least one of those over 0.6 Å above it", "height_over_those_Å": 0.42, "Bader_charge_e": -0.84, "Löwdin_charge_e": -0.52, "F–Ru": {"length_Å": 2.178, "range_Å": [2.08, 2.35], "ICOHP_eV": -1.68, "ICOBI": 0.17}, "F–Al": {"length_Å": 1.728, "range_Å": [1.68, 1.76], "ICOHP_eV": -6.44, "ICOBI": 0.47}}, {"atoms": "4 F, bonded to 2 Al, with at least one of those over 0.6 Å above it", "height_over_those_Å": -0.05, "Bader_charge_e": -0.92, "Löwdin_charge_e": -0.47, "F–Al": {"length_Å": 1.81, "ICOHP_eV": -5.24, "ICOBI": 0.38}}, {"atoms": "4 F, bonded to 1 Al", "height_over_those_Å": 1.37, "Bader_charge_e": -0.86, "Löwdin_charge_e": -0.53, "F–Al": {"length_Å": 1.629, "ICOHP_eV": -7.86, "ICOBI": 0.68}}, {"atoms": "2 F, bonded to 1 Al and 1 Ru", "height_over_those_Å": 1.02, "Bader_charge_e": -0.88, "Löwdin_charge_e": -0.51, "F–Al": {"length_Å": 1.748, "ICOHP_eV": -6.08, "ICOBI": 0.45}, "F–Ru": {"length_Å": 2.332, "range_Å": [2.23, 2.44], "ICOHP_eV": -1.04, "ICOBI": 0.11}}], "lowest_and_highest_added_atom_over_the_starting_top_Å": [1.1, 5.05], "mean_distance_to_the_nearest_like_added_atom_Å": {"F": 2.54}, "the_surface's_atoms": [{"atoms": "2 Al, bonded to 3 F of the added atoms", "rise_Å": 0.27, "Bader_charge_e": [1.72, 2.34], "change_of_Löwdin_charge_e": 0.96, "back_bonds_an_atom": {"before": 6.0, "kept": 1.0, "broken": 5.0}, "kept_back_bonds": {"to": "Ru", "length_Å": [2.565, 2.414], "ICOHP_eV": [-1.52, -3.3], "ICOBI": [0.251, 0.609]}}, {"atoms": "2 lifted Al, bonded to 4 F of the added atoms", "rise_Å": 3.68, "Bader_charge_e": [1.72, 2.63], "change_of_Löwdin_charge_e": 1.72, "back_bonds_an_atom": {"before": 6.0, "kept": 0.0, "broken": 6.0}}, {"atoms": "2 lifted Al, bonded to 5 F of the added atoms", "rise_Å": 3.36, "Bader_charge_e": [1.72, 2.64], "change_of_Löwdin_charge_e": 1.63, "back_bonds_an_atom": {"before": 6.0, "kept": 0.0, "broken": 6.0}}, {"atoms": "2 lifted Al, bonded to 6 F of the added atoms", "rise_Å": 2.43, "Bader_charge_e": [1.72, 2.66], "change_of_Löwdin_charge_e": 1.57, "back_bonds_an_atom": {"before": 6.0, "kept": 0.0, "broken": 6.0}}, {"atoms": "8 Ru, bonded to 1 F of the added atoms", "rise_Å": -0.04, "Bader_charge_e": [-1.83, -0.07], "change_of_Löwdin_charge_e": 0.21, "size_of_the_Hirshfeld_moment_μB": [0.3, 0.61], "back_bonds_an_atom": {"before": 6.0, "kept": 1.5, "broken": 4.5, "new": {"Ru": 4.5}}, "kept_back_bonds": {"to": "Al", "length_Å": [2.576, 2.678], "ICOHP_eV": [-1.68, -1.67], "ICOBI": [0.315, 0.297]}}], "broken_back_bonds_in_the_cell": 50, "the_cell's_net_and_summed_absolute_moments_μB": {"before": [0.01, 6.2], "after": [-2.37, 8.7]}}, "levels_eV": {"work_function_before_and_after": {"r²SCAN+rVV10": [4.83, 6.41], "RPBE": [4.58, 6.14], "rev-vdW-DF2": [4.93, 6.49]}, "its_change": {"r²SCAN+rVV10": 1.57, "RPBE": 1.56, "rev-vdW-DF2": 1.56}}, "other_structures": {"others_that_r²SCAN+rVV10_relaxed_to_within_0.01_to_0.2_eV_a_cell": 2}, "structure": {"about": "Relaxed in r²SCAN+rVV10, in Cartesian Å, and without its 32 deepest atoms.", "cell": [[11.907, 0.0, 0.0], [-5.954, 8.42, 0.0], [0.0, 0.0, 26.0]], "added": ["F 8.48 4.33 13.34", "F 11.28 0.13 13.30", "F -1.32 7.45 13.03", "F 2.05 2.20 13.01", "F 4.81 6.11 12.00", "F 7.90 1.94 11.99", "F 4.74 1.57 11.96", "F 6.22 3.99 11.75", "F 3.09 8.09 11.75", "F 3.72 3.82 11.68", "F 0.54 8.33 11.33", "F 2.96 0.29 11.29", "F 8.64 4.10 10.52", "F 5.55 8.22 10.50", "F -1.27 6.88 10.38", "F 2.32 2.51 10.20", "F 9.39 1.45 10.05", "F 6.17 5.65 9.94", "F 3.62 5.64 9.79", "F 6.94 1.75 9.63", "F 5.00 3.45 9.51", "F 4.56 0.90 9.43", "F 2.10 7.77 9.42", "F 1.10 5.35 9.40"], "others": ["Al 7.91 3.68 11.97", "Al 4.80 7.84 11.95", "Al 3.05 2.10 11.72", "Al -1.26 8.17 11.56", "Al 4.89 4.77 10.75", "Al 7.94 0.66 10.68", "Al 2.38 6.20 8.58", "Al 5.54 2.04 8.53", "Ru -1.37 6.43 8.30", "Ru -2.92 4.55 8.27", "Ru 0.06 0.35 8.26", "Ru 1.62 2.20 8.26", "Ru -0.12 3.90 8.23", "Ru 10.23 2.04 8.23", "Ru -3.13 8.10 8.22", "Ru 7.23 6.22 8.22", "Ru 0.01 6.28 6.30", "Ru 3.00 2.06 6.30", "Ru 8.86 2.15 6.28", "Ru 5.87 6.35 6.28", "Ru 3.01 6.31 6.22", "Ru -2.97 6.32 6.22", "Al 4.46 4.18 6.21", "Al 7.39 4.24 6.21", "Al 10.37 0.04 6.21", "Al 1.49 8.40 6.21", "Ru 0.00 2.12 6.21", "Al -1.44 8.42 6.20", "Al 1.54 4.22 6.20", "Ru 5.97 2.10 6.19", "Al -1.51 4.21 6.15", "Al 1.46 0.00 6.15"]}, "notes_on_the_results": {"doubts": ["It's magnetic in r²SCAN+rVV10 (8.7 μB over all atoms) but hardly or not at all in rev-vdW-DF2, so that may be r²SCAN's known excess of magnetism.", "Of the starting surface: It's magnetic in r²SCAN+rVV10 (6.2 μB over all atoms) but hardly or not at all in RPBE, so that may be r²SCAN's known excess of magnetism."]}, "run_times": ["r²SCAN+rVV10 relaxation of the starting surface in our DFT code, with other functionals' single points (64 atoms): 1,956 s on 16 vCPUs (AMD EPYC).", "r²SCAN+rVV10 relaxations of a gas in our DFT code, with other functionals' single points, 7 runs (1 to 6 atoms): 29 to 1,851 s each on 8 vCPUs (AMD EPYC).", "relaxations with the treatment undone, on the learned potential PET-MAD-S (1.6): 21 s on 32 vCPUs (Intel Xeon).", "r²SCAN+rVV10 relaxations of the surfaces that products leave behind, in our DFT code, with other functionals' single points, 2 runs (63 to 82 atoms): 566 to 14,628 s each on 32 vCPUs (AMD EPYC, Intel Xeon).", "basin hopping on the learned potentials PET-MAD-XS and PET-MAD-S (1.6), 3 runs (88 atoms): 1,831 to 2,325 s each on 16 vCPUs (AMD EPYC, Intel Xeon).", "random changes to structures, with no calculation: 6 s on 4 vCPUs (AMD EPYC).", "relaxations with a learned potential, and not DFT, 2 runs (88 atoms): 2 to 30 s each on one shared H100.", "r²SCAN+rVV10 relaxations of a coverage's candidates in our DFT code, with other functionals' single points (88 atoms): 11,200 s on 32 vCPUs (AMD EPYC 9755)."]}